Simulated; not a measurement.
{"formula": "Bi4V2O11", "space_group": "Cm", "property": "point defect", "of": {"defect": "F on O's site", "site": ["O", "4b", 0.3202, 0.2501, 0.7071]}, "method": {"name": "HSE06 supercell at one k-point, with the atoms held where r²SCAN left them after a search in PBEsol, and corrected for its size", "program": "VASP 6.6.1, with our DFT code for the band gap and the permittivities, and pydefect 0.10.1 for the correction", "known_error": "Twenty donors' levels were 0.13 eV from measured ones on average, but the eight deeper than 0.1 eV were 0.3 off and the worst 1.2."}, "notes": ["Only the nearest neighbours are listed, so longer bonds may be left out.", "In such a compound of Bi and V, HSE06's gap may be too wide as well as too narrow, and the levels' depths err with it.", "The remaining notes are on the crystal's structure and ground state.", "With spin–orbit coupling a gap in r²SCAN is usually too narrow, so it needn't be nearer the real one than the gap without."], "caution": "Some of these results are doubtful; see the notes after them.", "values": {"host_band_gap_eV": 3.69, "stable_charges": [1, 0], "further_charges_may_be_stable": true, "transition_levels": [{"charges": "+1/0", "above_valence_band_eV": 2.48, "below_conduction_band_eV": 1.21}]}, "structure": {"cell": {"a": 5.68, "b": 15.153, "c": 5.63, "beta": 92.21}, "sites": [["Bi", "4b", 0, 0.1612, 0], ["Bi", "4b", 0.0706, 0.3238, 0.4774], ["V", "2a", 0.0725, 0, 0.5125], ["V", "2a", 0.502, 0, 0.9422], ["O", "2a", 0.2795, 0, 0.119], ["O", "2a", 0.3731, 0, 0.6435], ["O", "2a", 0.9185, 0, 0.7546], ["O", "4b", 0.132, 0.3988, -0.0022], ["O", "4b", 0.3007, 0.2471, 0.2246], ["O", "4b", 0.3202, 0.2501, 0.7071], ["O", "4b", 0.4914, 0.4023, 0.3817]], "relaxed_in": "r²SCAN", "starting_structure": "a calculated one from the Alexandria database"}, "ground_state": {"method": "r²SCAN", "program": "our DFT code", "energy_above_hull_meV_per_atom": 17, "magnetic_order": "none"}, "notes_on_the_results": {"notes": ["The perfect crystal gains by a distortion that a defect or a carrier set off in another calculation, so it is probably unstable at 0 K, and these numbers are for the undistorted form.", "Charges from +1 to −1 were calculated, in a supercell of 68 atoms whose images lie 9.9 Å apart. There, at one mean-value k-point, away from Γ, VASP relaxed twelve defect structures with PBEsol, and then, with r²SCAN, the best at each charge that the defect held. A relaxation stops, often at its first step in the second functional, once it is predicted to gain under 4 meV more in the first or 8 meV in the second, and that gain is counted. One that runs out of steps may have up to 50 meV left. The size correction (after Kumagai and Oba) uses a static permittivity of 29 to 44 by axis. Of three sites it is on the one that is lowest at a charge of +1, by 0.19 and 0.42 eV in PBEsol. Its other charges were started only there, and on another site its levels may differ. Of the seven sites that O has, only three were calculated.", "VASP then ran HSE06 on three of the defect's structures and on the perfect cell, with the atoms held. Those are the states that were stable in r²SCAN or might become so, and the hybrid hasn't tested any other charge. The valence-band top is the perfect cell's highest level, moved by r²SCAN's step from its k-point to the true top, and the gap of 3.7 eV is HSE06's by our DFT code. These values leave out spin–orbit coupling, which narrows the ground state's gap by 0.18 eV.", "As the Fermi level rises through the gap, the defect's charge goes from +1 to 0. (+1/0) lies 2.48 eV above the valence-band top and 1.21 eV below the conduction-band bottom. No negative state was found to be stable in the gap (but no starting structure put a second electron into the first one's distortion).", "Counting from the valence-band top, the study from r²SCAN's energies, in the same gap, has (+1/0) at 2.70 eV. That study's energy at a charge of 0 isn't plain r²SCAN's, whose self-interaction tends to spread a carrier. The trapped electron's energy is taken from its orbital, as calculated in the same structure without that carrier.", "At a charge of +1, it has 3 Bi at 2.31 to 2.58 Å and 2 O at 2.70 to 2.77 Å, where O had 3 Bi at 2.19 to 2.33 Å and 2 O at 2.71 to 2.84 Å. At a charge of 0, with one unpaired electron and 84% of the atoms' spin on one V, it has 4 Bi at 2.46 to 2.79 Å and 5 O at 2.72 to 3.00 Å, where O had 4 Bi at 2.19 to 2.84 Å and 5 O at 2.71 to 3.12 Å, and lies 0.3 Å off the site, and 2 O atoms have moved 0.8 to 1.1 Å off their sites.", "At a charge of 0, HSE06 leaves a force of 1.7 eV/Å, net of any in the perfect cell, on an atom, so that state might gain up to some tenths of an eV by relaxing. With self-interaction taken out, the study in r²SCAN traps an electron 0.99 eV from the conduction-band bottom, at a charge of 0. Methods can differ by half an eV or more on such a carrier, even on one structure.", "At a charge of −1 the extra electrons spread widely from each of the search's usual starting structures that settled in PBEsol, whose conduction band lies too low. A DX centre isn't ruled out.", "The remaining notes are on the crystal's structure and ground state.", "The crystal's relaxation moved far from the starting structure.", "Such an estimate is often off by about 10 meV per atom. The estimate rests on a structure that a learned potential relaxed, and DFT didn't.", "Another structure of this formula, one from the Materials Project in space group P2_1/c, lies 11 meV per atom below the crystal.", "Without spin–orbit coupling, a wide gap in r²SCAN of an oxide of Bi is typically within about 10% of the measured edge of absorption."]}, "run_times": {"this_property": ["Our DFT code, r²SCAN single point (17 atoms, 36 k-points): 12 s on 4 vCPUs (AMD EPYC).", "Our DFT code, HSE06 single point with band energies (17 atoms, 36 k-points, bands at 4 k-points): 94 s on 16 vCPUs (AMD EPYC).", "Our DFT code, r²SCAN single point with band energies (17 atoms, 90 k-points, bands at 4 k-points): 34 s on 4 vCPUs (AMD EPYC).", "Our DFT code, r²SCAN DFPT Γ-point phonons, permittivity and Born charges with their ground state (17 atoms, 75 k-points, further k-points of its own for the field's response): 86 s on 16 vCPUs (AMD EPYC).", "pydefect, finite-size charge corrections, 20 runs: 2 to 4 s each on 4 vCPUs (AMD EPYC), summing to 53 s.", "Its runs, timed or not, include those on the perfect crystal, and the semilocal search for the defect's structures."]}}